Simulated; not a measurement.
{"formula": "Ba3Pt4In4", "space_group": "Immm", "property": "plasma frequency and Fermi velocity", "method": {"name": "r²SCAN", "program": "The DFT code and BoltzTraP2 26.3.1", "known_error": "In our tests on 28 metals, its plasma frequencies missed the measured ones by 13% in the median and were mostly too high, most of all in the magnets Fe and FeSn, at 1.7 and 2.6 times the measured."}, "notes": ["BoltzTraP2 interpolated the bands from 903 irreducible k-points. The sums over the Fermi surface are at 300 K, without spin–orbit coupling. The plasma frequency is Drude's, unscreened. All electrons are taken to have one mean free path λ, which isn't calculated. Correlations that make electrons heavier are left out."], "structure": {"cell": {"a": 4.406, "b": 8.269, "c": 15.303}, "sites": [["Ba", "2a", 0, 0, 0], ["Ba", "4j", 0.5, 0, 0.3872], ["Pt", "4h", 0, 0.227, 0.5], ["Pt", "4i", 0, 0, 0.2234], ["In", "8l", 0, 0.3058, 0.3226]], "relaxed_in": "r²SCAN", "starting_structure": "a calculated one from the Open Quantum Materials Database"}, "values": {"plasma_frequency_eV": 3.29, "rms_fermi_velocity_1e5_m_per_s": 5.37, "resistivity_times_mean_free_path_1e-16_ohm_m2": 25.2, "lowest_plasma_frequency_eV": 2.65, "highest_plasma_frequency_eV": 3.88, "resistivity_times_mean_free_path_along_best_axis_1e-16_ohm_m2": 17.7, "resistivity_times_mean_free_path_along_worst_axis_1e-16_ohm_m2": 40.9}, "ground_state": {"method": "r²SCAN", "program": "dft", "energy_above_hull_meV_per_atom": 0, "magnetic_order": "none"}, "notes_on_the_results": {"notes": ["The plasma frequency is 3.88 eV along a, 3.21 along c and 2.65 along b, with a root mean square of 3.29. On their own k-mesh, these sums have 0.36 states per eV and atom at the Fermi level.", "The resistivity times λ is 17.7 × 10⁻¹⁶ Ω m² along a, 26.2 along c and 40.9 along b, with a harmonic mean of 25.2."]}, "run_times": {"this_property": ["r²SCAN single point with band energies, 7 runs (11 atoms, 192 k-points): from 11 s (bands at 60 k-points) to 39 s (bands at 903 k-points) on 16 vCPUs (AMD EPYC), summing to 3.1 min.", "BoltzTraP2, band interpolation and Boltzmann transport, 4 runs (11 atoms, 5 bands): from 2 s (60 irreducible k-points) to 6 s (903 irreducible k-points) on 4 vCPUs (AMD EPYC), summing to 13 s.", "Together these used 50 vCPU-minutes."]}}